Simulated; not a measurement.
{"formula": "Zr2WO4(PO4)2", "space_group": "Pbcn", "property": "point defect", "of": {"defect": "C on O's site", "site": ["O", "8d", 0.0701, 0.3503, 0.8727]}, "method": {"name": "HSE06 supercell at one k-point, with the atoms held where r²SCAN left them after a search in PBEsol, and corrected for its size", "program": "VASP 6.6.1, with our DFT code for the band gap and the permittivities, and pydefect 0.10.1 for the correction"}, "notes": ["In such a compound of W, HSE06's gap may be too wide as well as too narrow, and the levels' depths err with it.", "The remaining notes are on the crystal's structure and ground state.", "In a wide-gap oxide of Ti, V, Nb, Ta, Mo or W, the gap in r²SCAN is typically 0 to 15% below the measured edge of absorption, by our tests."], "caution": "Some of these results are doubtful; see the notes after them.", "values": {"host_band_gap_eV": 5.28, "stable_charges": null, "transition_levels": [{"charges": "+4/+3", "above_valence_band_eV": 1.67, "below_conduction_band_eV": 3.61}, {"charges": "+3/+1", "above_valence_band_eV": null, "below_conduction_band_eV": null}, {"charges": "+1/0", "above_valence_band_eV": 2.86, "below_conduction_band_eV": 2.42}, {"charges": "0/-1", "above_valence_band_eV": 3.3, "below_conduction_band_eV": 1.97}, {"charges": "-1/-2", "above_valence_band_eV": 3.97, "below_conduction_band_eV": 1.3}]}, "structure": {"cell": {"a": 12.385, "b": 9.23, "c": 9.407}, "sites": [["Zr", "8d", 0.1307, 0.226, 0.0479], ["W", "4c", 0, 0.5384, 0.25], ["P", "8d", 0.1433, 0.1169, 0.3947], ["O", "8d", 0.0279, 0.1698, 0.4168], ["O", "8d", 0.0701, 0.3503, 0.8727], ["O", "8d", 0.0939, 0.4263, 0.1602], ["O", "8d", 0.1517, 0.0449, 0.9289], ["O", "8d", 0.1764, 0.1412, 0.239], ["O", "8d", 0.2192, 0.2008, 0.4935]], "relaxed_in": "r²SCAN", "starting_structure": "a calculated one from the Materials Project"}, "ground_state": {"method": "r²SCAN", "program": "our DFT code", "energy_above_hull_meV_per_atom": 5, "magnetic_order": "none"}, "notes_on_the_results": {"notes": ["Charges from +4 to −2 were calculated, in a supercell of 68 atoms whose images lie 9.2 Å apart. There, at one mean-value k-point, away from Γ, VASP relaxed 28 defect structures with PBEsol, and then, with r²SCAN, the best at each charge that the defect held. A relaxation stops, often at its first step in the second functional, once it is predicted to gain under 4 meV more in the first or 8 meV in the second, and that gain is counted. One that runs out of steps may have up to 50 meV left. The size correction (after Kumagai and Oba) uses a static permittivity of 8.0 to 9.4 by axis. Of three sites it is on the one that is lowest at a charge of −2, by 0.27 and 1.51 eV in PBEsol. Its other charges were started only there, and on another site its levels may differ. Of the six sites that O has, only three were calculated.", "VASP then ran HSE06 on seven of the defect's structures and on the perfect cell, with the atoms held. Those are the states that were stable in r²SCAN or might become so, and the hybrid hasn't tested any other charge. The valence-band top is the perfect cell's highest level, moved by r²SCAN's step from its k-point to the true top, and the gap of 5.3 eV is HSE06's by our DFT code. These values leave out spin–orbit coupling, which narrows the ground state's gap by 0.02 eV.", "The study in r²SCAN has these doubts. The closed shell at a charge of +2 came out unstable beside a stable open one, from whose structure it wasn't started. So a lower form or spin of it may have been missed, and its energy and levels aren't settled. That charge may be the lowest in mid-gap, so the energy there isn't settled. The hybrid ran only on its structures, so a level beside a charge of +2 isn't settled here either.", "As the Fermi level rises through the gap, the defect's charge seems to go from +4 to +3, then +1, then 0, then −1, then −2. (+4/+3) lies 1.67 eV above the valence-band top and 3.61 eV below the conduction-band bottom. (+3/+1) isn't settled, and came out 2.39 eV above the valence-band top and 2.89 eV below the conduction-band bottom. It takes more than one electron at once (negative U), and there the charge +2 lies 0.34 eV higher. (+1/0) lies 2.86 eV above the valence-band top and 2.42 eV below the conduction-band bottom. (0/−1) lies 3.30 eV above the valence-band top and 1.97 eV below the conduction-band bottom. (−1/−2) lies 3.97 eV above the valence-band top and 1.30 eV below the conduction-band bottom.", "Counting from the valence-band top, the study from r²SCAN's energies, in the same gap, has (+4/+3) at 1.60 eV; (+3/+1) at 2.31 eV; (+1/0) at 2.79 eV; (0/−1) at 3.27 eV; (−1/−2) at 3.97 eV. Not all of that study's levels are settled.", "At a charge of −2, it has 1 W at 1.77 Å and 1 Zr at 2.12 Å, where O had 1 W at 1.77 Å and 1 Zr at 2.14 Å. At a charge of −1, with one unpaired electron and 53% of the atoms' spin on one C, it has 1 W at 1.85 Å and 1 Zr at 2.23 Å, where O had 1 W at 1.77 Å and 1 Zr at 2.14 Å. At a charge of 0, with two unpaired electrons and 57% of the atoms' spin on one C, it has 1 W at 1.93 Å and 1 Zr at 2.29 Å, where O had 1 W at 1.77 Å and 1 Zr at 2.14 Å. At a charge of +1, with one unpaired electron and 46% of the atoms' spin on one C, it has 1 O at 1.37 Å and 1 Zr at 2.30 Å, where O had 1 W at 1.77 Å and 1 Zr at 2.14 Å (of which 1 W is now 2.04 Å away), and lies 0.8 Å off the site, and one O atom has moved 0.9 Å towards the defect's site. At a charge of +3, with one unpaired electron and 60% of the atoms' spin on one C and one W, it has 2 O at 1.36 Å, where O had 1 W at 1.77 Å and 1 Zr at 2.14 Å (of which 1 Zr is now 4.05 Å away and 1 W is now 2.14 Å away), and lies 1.3 Å off the site, and one Zr atom has moved 2.0 Å away from the defect's site.", "At a charge of +4, HSE06 leaves a force of 0.9 eV/Å, net of any in the perfect cell, on an atom, so that state might gain up to some tenths of an eV by relaxing.", "No charge more positive than +4 was calculated, though it may reach one, so a level may be missing. Each charge's spin was chosen at a k-point that splits degenerate levels, and in PBEsol unless another came close there, so a higher one may be the true one. Only the nearest neighbours are listed, so longer bonds may be left out."], "on_the_method": {"known_error": "Only two deep acceptors' levels were checked, which were 0.06 and 0.13 eV deeper than measured."}}, "run_times": {"this_property": ["Our DFT code, HSE06 single point with band energies (68 atoms, 4 k-points, bands at 3 k-points): 6.5 min on 32 vCPUs (AMD EPYC).", "Our DFT code, r²SCAN single point with band energies (68 atoms, 24 k-points, bands at 4 k-points): 24 s on 16 vCPUs (AMD EPYC).", "Our DFT code, r²SCAN DFPT Γ-point phonons, permittivity and Born charges with their ground state (68 atoms, 8 k-points, further k-points of its own for the field's response): 4.9 min on 16 vCPUs (AMD EPYC).", "pydefect, finite-size charge corrections, 36 runs: 2 to 4 s each on 4 vCPUs, summing to 1.7 min.", "Its runs, timed or not, include those on the perfect crystal, and the semilocal search for the defect's structures."]}}